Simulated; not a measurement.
{"pair": "Cl–Sn", "atomic_numbers": [17, 50], "series": ["Short-range repulsion between Cl and another atom", "Short-range repulsion between Sn and another atom"], "about": "The energy of two neutral atoms as they're pushed together, over that of the separate atoms in the same method. It sets how an ion scatters and slows in plasma etching, sputtering and implantation. Each value is that of the lowest electronic state found with the nuclei at rest. A real collision can be too fast to stay in that state, and can eject electrons, and in a solid the neighbours change the last few eV.", "method": "All-electron calculations in PySCF, spin-unrestricted, with scalar relativity (spin-free X2C), Gaussian nuclei, density fitting and no spin–orbit coupling. The basis is Dyall's uncontracted all-electron triple-zeta one, to which we added even-tempered diffuse functions, and d and f functions in its gaps. It has no counterpoise correction. Of the functionals, r²SCAN is the main one, and only ωB97M-V has a term for dispersion.", "search": "At each distance r²SCAN searched the spins and the numbers of filled σ, π, δ and φ orbitals, in the like double-zeta basis, with real orbitals and the symmetry C2v. It moved one electron at a time, tried the neighbouring distances' configurations and orbitals, and tried opposite spins on the two atoms. The other methods ranked up to twelve of its configurations within 2 eV of its lowest, in that basis. Its own lowest few and each of theirs were then run in the triple-zeta basis, where each method gives its lowest. They all start from r²SCAN's orbitals, so they can miss a state that it puts higher or lacks, as where Hartree–Fock would part the two spins further, or slide into another of the same symmetry. No solution's stability was tested, so one may be a saddle point, and too high. For each free atom, up to eight within 2 eV were run in every method. A d-block atom was also run from every high-spin filling of its s and d orbitals, and of their hybrids. Under about 100 eV, Hartree–Fock then made a like search of its own for the pair, and gives the lower of its two results. MP2 and CCSD(T) weren't run on that search's states.", "correlated_methods": "CCSD(T) is unrestricted MP2 in the triple-zeta basis, plus the difference between CCSD(T) and MP2 in the double-zeta one, without its highest empty orbitals. For the pair it's the lowest over the configurations that are lowest in r²SCAN, ωB97M-V or MP2. A run with an amplitude over 0.6 has broken down, and isn't counted, for the pair or for an atom. CCSD(T) also needs the same Hartree–Fock determinant in both bases. So under 100 eV it isn't given where a jump in the difference between their MP2 correlation energies suggests otherwise, as at about 0.2% of points. MP2 and CCSD(T) correlate the outer 21 of the 67 electrons, and are given only at distances where a gap still lies between those and the rest. In MP2 tests of four heavy pairs that freeze shallow shells, that raised the repulsion by up to 4% at 20 to 110 eV, and by up to 16% at a few eV.", "formulas": "ZBL, Kr–C and Molière aren't calculations of this pair. They're the general screened Coulomb formulas that simulators of sputtering and implantation use, with the last two on Firsov's screening length, as in SDTrimSP's manual (Mutzke et al., report IPP 2019-02).", "numerical_checks": "A sample of 89 pairs was searched again, about twice as widely. Atoms with open d shells are the hardest to search, and there is one such atom in 39 of those pairs, and two in 14. Of the sample's 1845 distances, the second search was over 0.05 eV lower at 5 (at worst by 0.08 eV, for Mg–La at 2.2 Å, or 4% of its energy of 2.11 eV), and the first at 4 (at worst by 0.12 eV, for Br–Zr at 2 Å, or 7.1% of its energy of -1.67 eV). At 24 test geometries of 12 pairs, a much finer grid, exact integrals on the same density, and dropping fewer nearly dependent functions each moved r²SCAN's repulsion by at most 0.004 eV, and at most 0.7%.", "lab_check": "This sort of pair hasn't been checked against measurements, which we have only for pairs of noble gases. Pairs of noble gases missed our check against 26 curves of 14 pairs, which were fitted to the scattering of fast beams between 1954 and 1974, and mostly come from one review (Leonas, Sov. Phys. Usp. 15, 266 (1973)). At the middles of those curves, from 0.4 to 78 eV, r²SCAN's closest approach is off by a mean 5.4% (the mark was 5%, the signed mean is +3.7% and the worst 13%), CCSD(T)'s by 5.4% and the ZBL formula's by 9.7%. In its changes between pairs, of a mean 0.61 Å, r²SCAN is off by 21% (the mark was a third), with the right sign in 219 of the 222 over 0.1 Å.", "doubts": ["Some of these results are doubtful; see the notes after them."], "free_atoms_in_r²SCAN": {"Cl": {"spin": 1, "highest_filled_level_eV": -8.44}, "Sn": {"spin": 2, "highest_filled_level_eV": -4.41}}, "energies_eV": [{"distance_Å": 0.25, "r²SCAN": 8925.4, "LDA": 8903.2, "PBE0": 8921.4, "ωB97M-V": 8926.5, "Hartree–Fock": 8939.5, "ZBL": 8981.5, "Kr–C": 8784.1, "Molière": 8784.1}, {"distance_Å": 0.3, "r²SCAN": 5963.1, "LDA": 5943.2, "PBE0": 5960.0, "ωB97M-V": 5964.4, "Hartree–Fock": 5978.9, "ZBL": 5831.7, "Kr–C": 5738.4, "Molière": 5940.3}, {"distance_Å": 0.35, "r²SCAN": 4072.8, "LDA": 4056.6, "PBE0": 4070.4, "ωB97M-V": 4073.8, "Hartree–Fock": 4086.2, "ZBL": 3951.7, "Kr–C": 3903.6, "Molière": 4204.2}, {"distance_Å": 0.4, "r²SCAN": 2855.4, "LDA": 2841.9, "PBE0": 2853.8, "ωB97M-V": 2856.6, "Hartree–Fock": 2867.4, "MP2": 2861.2, "CCSD(T)": 2862.3, "ZBL": 2768.7, "Kr–C": 2738.8, "Molière": 3072.4}, {"distance_Å": 0.45, "r²SCAN": 2068.9, "LDA": 2057.2, "PBE0": 2067.5, "ωB97M-V": 2070.1, "Hartree–Fock": 2079.2, "MP2": 2074.2, "CCSD(T)": 2075.0, "ZBL": 1992.6, "Kr–C": 1969.8, "Molière": 2297.9}, {"distance_Å": 0.5, "r²SCAN": 1542.0, "LDA": 1531.4, "PBE0": 1540.9, "ωB97M-V": 1543.3, "Hartree–Fock": 1551.3, "MP2": 1547.1, "CCSD(T)": 1547.9, "ZBL": 1466.0, "Kr–C": 1446.2, "Molière": 1748.2}, {"distance_Å": 0.6, "r²SCAN": 913.0, "LDA": 904.6, "PBE0": 911.9, "ωB97M-V": 913.5, "Hartree–Fock": 920.3, "MP2": 915.8, "CCSD(T)": 916.5, "ZBL": 835.6, "Kr–C": 819.1, "Molière": 1049.2}, {"distance_Å": 0.7, "r²SCAN": 543.0, "LDA": 536.4, "PBE0": 542.0, "ωB97M-V": 543.4, "Hartree–Fock": 548.5, "MP2": 544.2, "CCSD(T)": 545.0, "ZBL": 501.8, "Kr–C": 488.6, "Molière": 650.8}, {"distance_Å": 0.8, "r²SCAN": 328.6, "LDA": 323.7, "PBE0": 328.1, "ωB97M-V": 329.0, "Hartree–Fock": 332.9, "MP2": 328.8, "CCSD(T)": 329.6, "ZBL": 313.2, "Kr–C": 303.1, "Molière": 412.8}, {"distance_Å": 0.9, "r²SCAN": 207.4, "LDA": 203.5, "PBE0": 207.1, "ωB97M-V": 207.8, "Hartree–Fock": 211.2, "MP2": 207.2, "CCSD(T)": 208.0, "ZBL": 201.5, "Kr–C": 193.6, "Molière": 266.2}, {"distance_Å": 1.0, "r²SCAN": 136.0, "LDA": 132.7, "PBE0": 135.8, "ωB97M-V": 136.3, "Hartree–Fock": 139.5, "MP2": 135.7, "CCSD(T)": 136.4, "ZBL": 132.8, "Kr–C": 126.5, "Molière": 173.9}, {"distance_Å": 1.1, "r²SCAN": 91.09, "LDA": 88.33, "PBE0": 90.96, "ωB97M-V": 91.39, "Hartree–Fock": 94.44, "MP2": 90.89, "CCSD(T)": 91.56, "ZBL": 89.4, "Kr–C": 84.04, "Molière": 114.7}, {"distance_Å": 1.2, "r²SCAN": 61.2, "LDA": 58.79, "PBE0": 61.1, "ωB97M-V": 61.45, "Hartree–Fock": 64.34, "MP2": 61.04, "CCSD(T)": 61.66, "ZBL": 61.29, "Kr–C": 56.6, "Molière": 76.33}, {"distance_Å": 1.3, "r²SCAN": 40.48, "LDA": 38.38, "PBE0": 40.41, "ωB97M-V": 40.69, "Hartree–Fock": 43.37, "MP2": 40.35, "CCSD(T)": 40.91, "ZBL": 42.72, "Kr–C": 38.52, "Molière": 51.14}, {"distance_Å": 1.4, "r²SCAN": 25.93, "LDA": 24.11, "PBE0": 25.89, "ωB97M-V": 26.11, "Hartree–Fock": 28.52, "MP2": 25.83, "CCSD(T)": 26.32, "ZBL": 30.23, "Kr–C": 26.44, "Molière": 34.47}, {"distance_Å": 1.5, "r²SCAN": 15.77, "LDA": 14.21, "PBE0": 15.75, "ωB97M-V": 15.91, "Hartree–Fock": 18.06, "MP2": 15.69, "CCSD(T)": 16.11, "ZBL": 21.69, "Kr–C": 18.27, "Molière": 23.35}, {"distance_Å": 1.6, "r²SCAN": 8.759, "LDA": 7.411, "PBE0": 8.764, "ωB97M-V": 8.867, "Hartree–Fock": 10.8, "MP2": 8.706, "CCSD(T)": 9.059, "ZBL": 15.77, "Kr–C": 12.7, "Molière": 15.89}, {"distance_Å": 1.8, "r²SCAN": 0.818, "LDA": -0.217, "PBE0": 0.861, "ωB97M-V": 0.888, "Hartree–Fock": 2.511, "MP2": 0.828, "CCSD(T)": 1.081, "ZBL": 8.623, "Kr–C": 6.214, "Molière": 7.441}, {"distance_Å": 2.0, "r²SCAN": -2.577, "LDA": -3.422, "PBE0": -2.508, "ωB97M-V": -2.519, "Hartree–Fock": -1.061, "MP2": -2.509, "CCSD(T)": -2.32, "ZBL": 4.904, "Kr–C": 3.084, "Molière": 3.528}, {"distance_Å": 2.2, "r²SCAN": -3.809, "LDA": -4.541, "PBE0": -3.724, "ωB97M-V": -3.749, "Hartree–Fock": -2.376, "MP2": -3.695, "CCSD(T)": -3.548, "ZBL": 2.878, "Kr–C": 1.547, "Molière": 1.69}], "closest_approach": {"about": "The turning point of a head-on collision with that energy in the centre-of-mass frame, by interpolating each method's energies.", "values": [{"energy_eV": 1, "distance_Å": {"r²SCAN": 1.793, "LDA": 1.754, "PBE0": 1.794, "ωB97M-V": 1.796, "Hartree–Fock": 1.864, "MP2": 1.793, "CCSD(T)": 1.803, "ZBL": 2.626, "Kr–C": 2.328, "Molière": 2.344}, "formulas'_errors_in_%_of_r²SCAN's_distance": {"ZBL": 46.5, "Kr–C": 29.9, "Molière": 30.7}, "of_the_methods_but_Hartree–Fock": {"spread_in_%_of_r²SCAN's_distance": 2.8, "against_ZBL": "all stop the atoms closer together"}}, {"energy_eV": 3, "distance_Å": {"r²SCAN": 1.726, "LDA": 1.694, "PBE0": 1.727, "ωB97M-V": 1.728, "Hartree–Fock": 1.782, "MP2": 1.726, "CCSD(T)": 1.734, "ZBL": 2.184, "Kr–C": 2.008, "Molière": 2.044}, "formulas'_errors_in_%_of_r²SCAN's_distance": {"ZBL": 26.5, "Kr–C": 16.3, "Molière": 18.4}, "of_the_methods_but_Hartree–Fock": {"spread_in_%_of_r²SCAN's_distance": 2.3, "against_ZBL": "all stop the atoms closer together"}}, {"energy_eV": 10, "distance_Å": {"r²SCAN": 1.579, "LDA": 1.557, "PBE0": 1.579, "ωB97M-V": 1.581, "Hartree–Fock": 1.614, "MP2": 1.578, "CCSD(T)": 1.584, "ZBL": 1.75, "Kr–C": 1.666, "Molière": 1.722}, "formulas'_errors_in_%_of_r²SCAN's_distance": {"ZBL": 10.8, "Kr–C": 5.5, "Molière": 9.0}, "of_the_methods_but_Hartree–Fock": {"spread_in_%_of_r²SCAN's_distance": 1.7, "against_ZBL": "all stop the atoms closer together"}}, {"energy_eV": 30, "distance_Å": {"r²SCAN": 1.368, "LDA": 1.354, "PBE0": 1.368, "ωB97M-V": 1.37, "Hartree–Fock": 1.388, "MP2": 1.367, "CCSD(T)": 1.371, "ZBL": 1.402, "Kr–C": 1.366, "Molière": 1.436}, "formulas'_errors_in_%_of_r²SCAN's_distance": {"ZBL": 2.5, "Kr–C": -0.1, "Molière": 4.9}, "of_the_methods_but_Hartree–Fock": {"spread_in_%_of_r²SCAN's_distance": 1.2, "against_ZBL": "all stop the atoms closer together"}}, {"energy_eV": 100, "distance_Å": {"r²SCAN": 1.077, "LDA": 1.069, "PBE0": 1.076, "ωB97M-V": 1.077, "Hartree–Fock": 1.085, "MP2": 1.076, "CCSD(T)": 1.078, "ZBL": 1.071, "Kr–C": 1.057, "Molière": 1.134}, "formulas'_errors_in_%_of_r²SCAN's_distance": {"ZBL": -0.5, "Kr–C": -1.8, "Molière": 5.3}, "of_the_methods_but_Hartree–Fock": {"spread_in_%_of_r²SCAN's_distance": 0.8, "against_ZBL": "they disagree on the sign"}}, {"energy_eV": 300, "distance_Å": {"r²SCAN": 0.819, "LDA": 0.816, "PBE0": 0.819, "ωB97M-V": 0.819, "Hartree–Fock": 0.822, "MP2": 0.819, "CCSD(T)": 0.82, "ZBL": 0.81, "Kr–C": 0.802, "Molière": 0.872}, "formulas'_errors_in_%_of_r²SCAN's_distance": {"ZBL": -1.2, "Kr–C": -2.1, "Molière": 6.5}, "of_the_methods_but_Hartree–Fock": {"spread_in_%_of_r²SCAN's_distance": 0.5, "against_ZBL": "all stop the atoms farther apart"}}, {"energy_eV": 1000, "distance_Å": {"r²SCAN": 0.582, "LDA": 0.581, "PBE0": 0.582, "ωB97M-V": 0.582, "Hartree–Fock": 0.584, "MP2": 0.583, "CCSD(T)": 0.583, "ZBL": 0.567, "Kr–C": 0.564, "Molière": 0.61}, "formulas'_errors_in_%_of_r²SCAN's_distance": {"ZBL": -2.7, "Kr–C": -3.2, "Molière": 4.7}, "of_the_methods_but_Hartree–Fock": {"spread_in_%_of_r²SCAN's_distance": 0.4, "against_ZBL": "all stop the atoms farther apart"}}, {"energy_eV": 3000, "distance_Å": {"r²SCAN": 0.3927, "LDA": 0.3921, "PBE0": 0.3927, "ωB97M-V": 0.3928, "Hartree–Fock": 0.3933, "ZBL": 0.3884, "Kr–C": 0.3868, "Molière": 0.404}, "formulas'_errors_in_%_of_r²SCAN's_distance": {"ZBL": -1.1, "Kr–C": -1.5, "Molière": 2.9}, "of_the_methods_but_Hartree–Fock": {"spread_in_%_of_r²SCAN's_distance": 0.2, "against_ZBL": "all stop the atoms farther apart"}}]}, "momentum_transfer_cross_section": {"about": "The classical scattering integral of 1 − cos θ over the impact area, at that energy in the centre-of-mass frame, by our own quadrature. A calculated curve counts only where it's positive, so the pair's attraction is left out. The nuclear stopping is the energy that the moving atom loses to one at rest, integrated over the impact area, and so is that area times half its loss in a head-on collision. It's for the elements' mean masses, and leaves out electronic stopping.", "values": [{"energy_eV": 100, "area_Å²": {"r²SCAN": 4.33, "LDA": 4.27, "PBE0": 4.33, "ωB97M-V": 4.34, "Hartree–Fock": 4.41, "MP2": 4.33, "CCSD(T)": 4.34, "ZBL": 4.25, "Kr–C": 4.12, "Molière": 4.67}, "formulas'_errors_in_%_of_r²SCAN's_area": {"ZBL": -1.9, "Kr–C": -4.8, "Molière": 7.9}, "nuclear_stopping": {"Cl on Sn": {"energy_in_the_laboratory_eV": 130, "eV_Å²": {"r²SCAN": 199.0, "ZBL": 195.0}}, "Sn on Cl": {"energy_in_the_laboratory_eV": 435, "eV_Å²": {"r²SCAN": 667.0, "ZBL": 655.0}}}}, {"energy_eV": 300, "area_Å²": {"r²SCAN": 2.57, "LDA": 2.55, "PBE0": 2.57, "ωB97M-V": 2.57, "Hartree–Fock": 2.59, "MP2": 2.57, "CCSD(T)": 2.57, "ZBL": 2.5, "Kr–C": 2.45, "Molière": 2.88}, "formulas'_errors_in_%_of_r²SCAN's_area": {"ZBL": -2.7, "Kr–C": -4.5, "Molière": 12.0}, "nuclear_stopping": {"Cl on Sn": {"energy_in_the_laboratory_eV": 390, "eV_Å²": {"r²SCAN": 355.0, "ZBL": 345.0}}, "Sn on Cl": {"energy_in_the_laboratory_eV": 1305, "eV_Å²": {"r²SCAN": 1190.0, "ZBL": 1160.0}}}}, {"energy_eV": 1000, "area_Å²": {"r²SCAN": 1.35, "LDA": 1.34, "PBE0": 1.35, "ωB97M-V": 1.35, "Hartree–Fock": 1.35, "MP2": 1.35, "CCSD(T)": 1.35, "ZBL": 1.28, "Kr–C": 1.26, "Molière": 1.5}, "formulas'_errors_in_%_of_r²SCAN's_area": {"ZBL": -5.0, "Kr–C": -6.2, "Molière": 11.1}, "nuclear_stopping": {"Cl on Sn": {"energy_in_the_laboratory_eV": 1299, "eV_Å²": {"r²SCAN": 619.0, "ZBL": 588.0}}, "Sn on Cl": {"energy_in_the_laboratory_eV": 4349, "eV_Å²": {"r²SCAN": 2070.0, "ZBL": 1970.0}}}}, {"energy_eV": 3000, "area_Å²": {"r²SCAN": 0.653, "LDA": 0.65, "PBE0": 0.652, "ωB97M-V": 0.653, "Hartree–Fock": 0.655, "ZBL": 0.63, "Kr–C": 0.625, "Molière": 0.71}, "formulas'_errors_in_%_of_r²SCAN's_area": {"ZBL": -3.5, "Kr–C": -4.3, "Molière": 8.7}, "nuclear_stopping": {"Cl on Sn": {"energy_in_the_laboratory_eV": 3896, "eV_Å²": {"r²SCAN": 901.0, "ZBL": 869.0}}, "Sn on Cl": {"energy_in_the_laboratory_eV": 13046, "eV_Å²": {"r²SCAN": 3020.0, "ZBL": 2910.0}}}}]}, "electronic_states": {"about": "In r²SCAN. The screening is the energy as a share of the bare nuclei's repulsion. The spin is the excess of electrons with one spin over those with the other, or 2S. Where S² is well over S(S + 1), the determinant mixes several spin states, and its spin needn't be the true ground state's. Other methods' spins are given where their lowest configuration's differs. A dipole is positive if the second atom's end is. The next configuration's energy is over the lowest's, and is given only where one that was run lies within 1 eV. It has to differ in its numbers of σ, π, δ or φ electrons, or of doubly filled orbitals.", "values": [{"distance_Å": 0.25, "screening": 0.182, "electrons": "27 σ, 28 π, 12 δ", "spin": 1, "S²": 0.75, "highest_filled_level_eV": -2.83, "dipole_D": 2.35, "starts_tried": 5}, {"distance_Å": 0.3, "screening": 0.146, "electrons": "27 σ, 28 π, 12 δ", "spin": 1, "S²": 0.75, "highest_filled_level_eV": -2.63, "dipole_D": 3.27, "starts_tried": 8}, {"distance_Å": 0.35, "screening": 0.116, "electrons": "27 σ, 28 π, 12 δ", "spin": 1, "S²": 0.75, "highest_filled_level_eV": -4.29, "dipole_D": -2.98, "starts_tried": 15}, {"distance_Å": 0.4, "screening": 0.0933, "electrons": "28 σ, 28 π, 11 δ", "spin": 1, "S²": 0.75, "highest_filled_level_eV": -1.47, "dipole_D": -3.59, "spin_in_other_methods": {"Hartree–Fock": 3}, "starts_tried": 17}, {"distance_Å": 0.45, "screening": 0.0761, "electrons": "28 σ, 29 π, 10 δ", "spin": 3, "S²": 3.75, "highest_filled_level_eV": -2.05, "dipole_D": -2.88, "next_configuration_eV": 0.83, "starts_tried": 26}, {"distance_Å": 0.5, "screening": 0.063, "electrons": "28 σ, 29 π, 10 δ", "spin": 3, "S²": 3.76, "highest_filled_level_eV": -1.89, "dipole_D": -2.42, "next_configuration_eV": 0.47, "starts_tried": 24}, {"distance_Å": 0.6, "screening": 0.0448, "electrons": "30 σ, 29 π, 8 δ", "spin": 1, "S²": 0.83, "highest_filled_level_eV": -3.15, "dipole_D": -2.37, "next_configuration_eV": 0.63, "starts_tried": 17}, {"distance_Å": 0.7, "screening": 0.0311, "electrons": "30 σ, 29 π, 8 δ", "spin": 1, "S²": 0.76, "highest_filled_level_eV": -2.68, "dipole_D": 0.07, "starts_tried": 13}, {"distance_Å": 0.8, "screening": 0.0215, "electrons": "30 σ, 29 π, 8 δ", "spin": 1, "S²": 0.76, "highest_filled_level_eV": -2.69, "dipole_D": 0.28, "starts_tried": 12}, {"distance_Å": 0.9, "screening": 0.0153, "electrons": "30 σ, 29 π, 8 δ", "spin": 1, "S²": 0.76, "highest_filled_level_eV": -2.73, "dipole_D": -0.27, "starts_tried": 12}, {"distance_Å": 1.0, "screening": 0.0111, "electrons": "30 σ, 29 π, 8 δ", "spin": 1, "S²": 0.76, "highest_filled_level_eV": -2.8, "dipole_D": -0.99, "starts_tried": 12}, {"distance_Å": 1.1, "screening": 0.00819, "electrons": "30 σ, 29 π, 8 δ", "spin": 1, "S²": 0.76, "highest_filled_level_eV": -2.86, "dipole_D": -1.65, "starts_tried": 10}, {"distance_Å": 1.2, "screening": 0.006, "electrons": "30 σ, 29 π, 8 δ", "spin": 1, "S²": 0.76, "highest_filled_level_eV": -2.91, "dipole_D": -2.17, "starts_tried": 9}, {"distance_Å": 1.3, "screening": 0.0043, "electrons": "30 σ, 29 π, 8 δ", "spin": 1, "S²": 0.76, "highest_filled_level_eV": -2.94, "dipole_D": -2.46, "starts_tried": 9}, {"distance_Å": 1.4, "screening": 0.00297, "electrons": "30 σ, 29 π, 8 δ", "spin": 1, "S²": 0.76, "highest_filled_level_eV": -2.99, "dipole_D": -2.52, "starts_tried": 9}, {"distance_Å": 1.5, "screening": 0.00193, "electrons": "30 σ, 29 π, 8 δ", "spin": 1, "S²": 0.76, "highest_filled_level_eV": -3.06, "dipole_D": -2.36, "starts_tried": 9}, {"distance_Å": 1.6, "screening": 0.00115, "electrons": "30 σ, 29 π, 8 δ", "spin": 1, "S²": 0.76, "highest_filled_level_eV": -3.16, "dipole_D": -2.05, "starts_tried": 7}, {"distance_Å": 1.8, "screening": 0.00012, "electrons": "30 σ, 29 π, 8 δ", "spin": 1, "S²": 0.76, "highest_filled_level_eV": -3.43, "dipole_D": -1.11, "starts_tried": 7}, {"distance_Å": 2.0, "screening": -0.000421, "electrons": "30 σ, 29 π, 8 δ", "spin": 1, "S²": 0.76, "highest_filled_level_eV": -3.74, "dipole_D": 0.07, "starts_tried": 6}, {"distance_Å": 2.2, "screening": -0.000685, "electrons": "30 σ, 29 π, 8 δ", "spin": 1, "S²": 0.76, "highest_filled_level_eV": -4.06, "dipole_D": 1.34, "starts_tried": 6}]}, "convergence_with_the_basis": [{"distance_Å": 0.4, "r²SCAN_eV": {"double_zeta": 2883.4, "triple_zeta": 2855.4, "quadruple_zeta": 2850.8}, "triple_over_quadruple_in_%": 0.2}, {"distance_Å": 0.8, "r²SCAN_eV": {"double_zeta": 333.4, "triple_zeta": 328.6, "quadruple_zeta": 328.0}, "triple_over_quadruple_in_%": 0.2}, {"distance_Å": 1.4, "r²SCAN_eV": {"double_zeta": 26.44, "triple_zeta": 25.93, "quadruple_zeta": 25.84}, "triple_over_quadruple_in_%": 0.3}, {"distance_Å": 1.6, "r²SCAN_eV": {"double_zeta": 8.987, "triple_zeta": 8.759, "quadruple_zeta": 8.707}, "triple_over_quadruple_in_%": 0.6}], "against_VASP": {"about": "How close VASP's PAW files can come. These are other runs than those above: r²SCAN without spin and with Fermi smearing of 0.3 eV, for the pair and its atoms, so that both codes treat spin and occupations alike. The values are free energies. VASP had its PBE-made files, a cubic box of 11 Å and the stated cutoff. Its error is against PySCF with all electrons, and includes those of its frozen cores, its overlapping spheres, its cutoff and its box, and that of PySCF's basis. The box's reached 3.5% in tests with Cs, at 3 eV. VASP's error is given as a percentage only where the all-electron repulsion is over 3 eV. A null is a run that didn't converge or finish, as VASP's may not where its spheres overlap far.", "values": [{"distance_Å": 0.9, "all_electrons_eV": 207.4, "VASP_eV": {"Cl and Sn at 400 eV": 187.9, "Cl and Sn_d at 400 eV": 212.3, "Cl_h and Sn_sv_GW at 900 eV": 183.6}, "error_in_%": {"Cl and Sn at 400 eV": -9.4, "Cl and Sn_d at 400 eV": 2.4, "Cl_h and Sn_sv_GW at 900 eV": -11.5}}, {"distance_Å": 1.0, "all_electrons_eV": 135.9, "VASP_eV": {"Cl and Sn at 400 eV": 142.0, "Cl and Sn_d at 400 eV": 147.7, "Cl_h and Sn_sv_GW at 900 eV": 128.2}, "error_in_%": {"Cl and Sn at 400 eV": 4.5, "Cl and Sn_d at 400 eV": 8.7, "Cl_h and Sn_sv_GW at 900 eV": -5.7}}, {"distance_Å": 1.1, "all_electrons_eV": 91.04, "VASP_eV": {"Cl and Sn at 400 eV": 104.9, "Cl and Sn_d at 400 eV": 102.2, "Cl_h and Sn_sv_GW at 900 eV": 89.56}, "error_in_%": {"Cl and Sn at 400 eV": 15.3, "Cl and Sn_d at 400 eV": 12.3, "Cl_h and Sn_sv_GW at 900 eV": -1.6}}, {"distance_Å": 1.2, "all_electrons_eV": 61.15, "VASP_eV": {"Cl and Sn at 400 eV": 74.73, "Cl and Sn_d at 400 eV": 68.44, "Cl_h and Sn_sv_GW at 900 eV": 61.2}, "error_in_%": {"Cl and Sn at 400 eV": 22.2, "Cl and Sn_d at 400 eV": 11.9, "Cl_h and Sn_sv_GW at 900 eV": 0.1}}, {"distance_Å": 1.3, "all_electrons_eV": 40.44, "VASP_eV": {"Cl and Sn at 400 eV": 50.58, "Cl and Sn_d at 400 eV": 43.62, "Cl_h and Sn_sv_GW at 900 eV": 40.48}, "error_in_%": {"Cl and Sn at 400 eV": 25.1, "Cl and Sn_d at 400 eV": 7.9, "Cl_h and Sn_sv_GW at 900 eV": 0.1}}, {"distance_Å": 1.4, "all_electrons_eV": 25.89, "VASP_eV": {"Cl and Sn at 400 eV": 32.26, "Cl and Sn_d at 400 eV": 26.61, "Cl_h and Sn_sv_GW at 900 eV": 25.78}, "error_in_%": {"Cl and Sn at 400 eV": 24.6, "Cl and Sn_d at 400 eV": 2.8, "Cl_h and Sn_sv_GW at 900 eV": -0.4}}, {"distance_Å": 1.5, "all_electrons_eV": 15.72, "VASP_eV": {"Cl and Sn at 400 eV": 19.2, "Cl and Sn_d at 400 eV": 15.52, "Cl_h and Sn_sv_GW at 900 eV": 15.58}, "error_in_%": {"Cl and Sn at 400 eV": 22.1, "Cl and Sn_d at 400 eV": -1.3, "Cl_h and Sn_sv_GW at 900 eV": -0.9}}, {"distance_Å": 1.6, "all_electrons_eV": 8.714, "VASP_eV": {"Cl and Sn at 400 eV": 10.36, "Cl and Sn_d at 400 eV": 8.37, "Cl_h and Sn_sv_GW at 900 eV": 8.598}, "error_in_%": {"Cl and Sn at 400 eV": 18.9, "Cl and Sn_d at 400 eV": -3.9, "Cl_h and Sn_sv_GW at 900 eV": -1.3}}, {"distance_Å": 1.8, "all_electrons_eV": 0.781, "VASP_eV": {"Cl and Sn at 400 eV": 1.024, "Cl and Sn_d at 400 eV": 0.635, "Cl_h and Sn_sv_GW at 900 eV": 0.72}}, {"distance_Å": 2.0, "all_electrons_eV": -2.601, "VASP_eV": {"Cl and Sn at 400 eV": -2.589, "Cl and Sn_d at 400 eV": -2.644, "Cl_h and Sn_sv_GW at 900 eV": -2.636}}, {"distance_Å": 2.2, "all_electrons_eV": -3.818, "VASP_eV": {"Cl and Sn at 400 eV": -3.84, "Cl and Sn_d at 400 eV": -3.836, "Cl_h and Sn_sv_GW at 900 eV": -3.841}}]}, "notes_on_the_results": {"doubts": ["At 0.5 Å a coupled-cluster amplitude is over 0.25, so one determinant describes the pair poorly, and MP2 and CCSD(T) are less sure there."]}, "run_times": ["a free atom's levels in PySCF, in r²SCAN and then Hartree–Fock, to choose its frozen core, 2 runs (1 atoms): 2 to 9 s each on 16 vCPUs (AMD EPYC).", "all-electron runs of a free atom in PySCF: a search of its configurations in r²SCAN, and then LDA, PBE0, ωB97M-V, Hartree–Fock, MP2 and CCSD(T), 2 runs (1 atoms): 6 to 31 s each on 16 vCPUs (AMD EPYC).", "all-electron runs of the pair at each distance in PySCF: a search of its configurations in r²SCAN, and then LDA, PBE0, ωB97M-V, Hartree–Fock, MP2 and CCSD(T) (2 atoms): 1,098 s on 32 vCPUs (AMD EPYC).", "a search of the pair's configurations, in all-electron Hartree–Fock in PySCF (2 atoms): 384 s on 16 vCPUs (AMD EPYC).", "all-electron r²SCAN single points without spin in PySCF, of the pair and its atoms (2 atoms): 64 s on 16 vCPUs (AMD EPYC)."]}